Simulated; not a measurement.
{"guest": "Ag", "face": "CoSi(100)", "about": "Ag in place of Co, from the face inwards. That bears on whether it gathers at the face of a growing film of CoSi, or is buried in it. The face was cut from the crystal with a = 4.42 Å, with Co and Si outermost. In r²SCAN+rVV10 a thinner clean slab has a lower magnetic state, which isn't used.", "method": "Plane-wave PAW DFT in VASP 6.6.1, with its usual datasets at 450 eV. rev-vdW-DF2 made the structures, from the proposals of the learned potential PET-MAD. RPBE, BEEF-vdW and r²SCAN+rVV10 are single points on those, with all lengths scaled to each one's own lattice. The face is an ideal one, in a small cell with no other defect, and energies are electronic unless they say otherwise. The slab is Co40Si40, 9.7 Å thick with its lowest 24 atoms held, in a cell of 0.78 nm² by 23.3 Å. Its k-mesh is 3×3 for structures and 4×4 shifted for energies, which are extrapolated from a Gaussian smearing of 0.2 eV, and have a dipole correction. The slab's runs have no spin, and each state was tested for a magnet from one start in rev-vdW-DF2. Against rev-vdW-DF2's, lengths are +0.9% in RPBE, +0.3% in BEEF-vdW, -0.9% in r²SCAN+rVV10. The guest is counted from solid Ag, and the atom that it replaces from ferromagnetic solid Co, which needn't be in equilibrium with this compound.", "search": "One Co atom was replaced in each of 4 of its planes. At each site, PET-MAD relaxed 32 starts up to 1.5 Å off the site, and DFT the lowest one or two that stayed within 2.4 Å of it and left the other atoms on theirs. Any structure in which whole planes of the film had slid was set aside, even if lower, since these values are for the unfaulted film. The guest may be lower between the atoms, on top of the face, or where a neighbour has filled the site, none of which is sought here, and nor is any barrier.", "known_errors": ["Our check against measurements, mostly quoted ones, had only lone atoms in pure metals, with no halogen and only two on a lattice site. It added the interstitials' zero-point energies. For the deepest H's energy against the enthalpy of solution in the bulk, in 14 cases (H), rev-vdW-DF2 was off by a mean 0.11 eV (24% of their mean size), and by 21% in the changes between them, which met our mark. The first figure is 42% in RPBE, 52% in BEEF-vdW and 23% in r²SCAN+rVV10. For the face's state against the deepest, beside the enthalpy of segregation, in 15 cases (C, S, Si and H), rev-vdW-DF2 was off by a mean 0.29 eV (23% of their mean size), and by 56% in the changes between them, which missed our mark. The first figure is 25% in RPBE, 25% in BEEF-vdW and 30% in r²SCAN+rVV10. Those on a lattice site were off by 0.70 eV (50%) and 0.75 eV (79%), against measurements that we had marked beforehand as weak.", "In random samples, the differences between a case's states and tops moved by a mean 0.01 eV (1% of their mean size) and at most 0.10 eV, in 174 cases, with two more k-points each way in rev-vdW-DF2. Lone atoms' formation energies then moved by a mean 0.01 eV (1% of their mean size) and at most 0.14 eV, in 171 cases. The Bader charges' grid wasn't tested.", "Our DFT code, a second code with its own datasets, differed on the energies between states and tops by a mean 0.02 eV (1% of their mean size) and at most 0.14 eV, in 122 cases, and in r²SCAN+rVV10 by a mean 0.02 eV (1% of their mean size) and at most 0.15 eV, in 122 cases. It didn't repeat the formation energies.", "On lattice sites, a larger slab moved those differences in rev-vdW-DF2 by a mean 0.11 eV (13% of their mean size) and at most 0.53 eV, in 18 cases, and the formation energies by a mean 0.09 eV (5% of their mean size) and at most 0.59 eV, in 20 cases.", "Between the atoms, a larger slab moved those differences in rev-vdW-DF2 by a mean 0.08 eV (4% of their mean size) and at most 0.37 eV, in 9 cases, and the formation energies by a mean 0.05 eV (4% of their mean size) and at most 0.20 eV, in 9 cases.", "With three times the starts, on the same potential, 1 of 119 states and 1 of 15 tops were new or over 0.05 eV lower."], "sites": [{"site_under_the_outermost_atoms_Å": 0.1, "the_guest_lies": "in the site", "formation_energy_eV": {"rev-vdW-DF2": 0.67, "RPBE": 0.67, "BEEF-vdW": 0.74, "r²SCAN+rVV10": 0.61, "range": "0.13 eV, 19% of their mean size", "signs": "agree"}, "energy_over_that_at_4.3_Å_eV": {"rev-vdW-DF2": -2.18, "RPBE": -2.23, "BEEF-vdW": -2.34, "r²SCAN+rVV10": -2.4, "range": "0.22 eV, 10% of their mean size", "signs": "agree"}, "in_rev-vdW-DF2": {"move_off_the_site_Å": 0.55, "height_over_the_clean_face's_outermost_atoms_Å": 0.49, "nearest_neighbours_Å": {"Si": [2.51, 2.54, 2.59, 2.66, 2.89], "Co": [2.82, 2.88, 3.02]}, "bader_charge_e": -0.18, "largest_move_of_a_film_atom_Å": 0.17, "it_and_its_neighbours_Å": "Ag 0.00 0.00 0.49; Si -2.19 -0.10 -0.73; Si 0.93 2.32 0.03; Si 0.92 -2.38 0.04; Si 2.36 -0.07 -0.72; Co -1.28 2.14 -0.82; Co -1.24 -2.21 -0.86; Si 0.09 -0.96 -2.23; Co 0.96 1.20 -2.11"}}, {"site_under_the_outermost_atoms_Å": 0.9, "the_guest_lies": "beside or over the vacancy, rather than in it", "formation_energy_eV": {"rev-vdW-DF2": 1.25, "RPBE": 1.18, "BEEF-vdW": 1.33, "r²SCAN+rVV10": 1.23, "range": "0.15 eV, 12% of their mean size", "signs": "agree"}, "energy_over_that_at_4.3_Å_eV": {"rev-vdW-DF2": -1.6, "RPBE": -1.72, "BEEF-vdW": -1.75, "r²SCAN+rVV10": -1.79, "range": "0.19 eV, 11% of their mean size", "signs": "agree"}, "in_rev-vdW-DF2": {"move_off_the_site_Å": 1.68, "height_over_the_clean_face's_outermost_atoms_Å": 0.82, "nearest_neighbours_Å": {"Si": [2.47, 2.5, 2.75, 2.77], "Co": [2.8, 2.81]}, "bader_charge_e": -0.13, "largest_move_of_a_film_atom_Å": 0.31, "it_and_its_neighbours_Å": "Ag 0.00 0.00 0.82; Si -2.38 -0.12 0.15; Si 2.34 0.01 -0.06; Si -0.65 2.17 -0.75; Si -0.75 -2.29 -0.55; Co 1.47 -2.21 -0.07; Co 1.50 2.19 -0.09"}}, {"site_under_the_outermost_atoms_Å": 3.0, "the_guest_lies": "in the site", "formation_energy_eV": {"rev-vdW-DF2": 2.56, "RPBE": 2.64, "BEEF-vdW": 2.83, "r²SCAN+rVV10": 2.69, "range": "0.27 eV, 10% of their mean size", "signs": "agree"}, "energy_over_that_at_4.3_Å_eV": {"rev-vdW-DF2": -0.28, "RPBE": -0.26, "BEEF-vdW": -0.26, "r²SCAN+rVV10": -0.32, "range": "0.06 eV, 21% of their mean size", "signs": "agree"}, "in_rev-vdW-DF2": {"move_off_the_site_Å": 0.13, "height_over_the_clean_face's_outermost_atoms_Å": -2.93, "nearest_neighbours_Å": {"Si": [2.47, 2.5, 2.51, 2.51, 2.52, 2.55, 2.77], "Co": [2.66, 2.67, 2.71, 2.71, 2.77, 2.8]}, "bader_charge_e": -0.42, "largest_move_of_a_film_atom_Å": 0.34, "it_and_its_neighbours_Å": "Ag 0.00 0.00 -2.93; Si -2.33 0.05 -2.10; Si -1.41 -1.44 -4.41; Si 0.89 -2.34 -2.89; Si 0.04 0.84 -5.30; Si 0.93 2.34 -2.93; Si 2.39 0.02 -2.05; Co 0.90 -1.30 -0.80; Co -1.28 2.19 -2.11; Co 2.17 0.88 -4.30; Co -1.32 -2.24 -2.15; Co -2.23 0.84 -4.34; Si 0.03 0.91 -0.32; Co 0.87 -1.35 -5.23"}}, {"site_under_the_outermost_atoms_Å": 4.3, "the_guest_lies": "in the site", "formation_energy_eV": {"rev-vdW-DF2": 2.85, "RPBE": 2.9, "BEEF-vdW": 3.08, "r²SCAN+rVV10": 3.02, "range": "0.23 eV, 8% of their mean size", "signs": "agree"}, "in_rev-vdW-DF2": {"move_off_the_site_Å": 0.03, "height_over_the_clean_face's_outermost_atoms_Å": -4.32, "nearest_neighbours_Å": {"Si": [2.47, 2.47, 2.48, 2.51, 2.55, 2.56, 2.56], "Co": [2.69, 2.69, 2.71, 2.73, 2.74, 2.74]}, "bader_charge_e": -0.47, "largest_move_of_a_film_atom_Å": 0.21, "it_and_its_neighbours_Å": "Ag 0.00 0.00 -4.32; Si -2.30 -0.07 -5.21; Si -1.41 1.41 -2.86; Si 0.89 2.31 -4.38; Si 0.08 -0.87 -1.97; Si 0.94 -2.37 -4.36; Si 2.38 -0.04 -5.25; Si 0.04 -0.92 -6.71; Co 2.18 -0.92 -3.04; Co -1.27 -2.18 -5.24; Co 0.93 1.28 -6.52; Co -1.30 2.22 -5.22; Co 0.89 1.34 -2.10; Co -2.24 -0.87 -2.99"}}], "doubts": ["Some of these results are doubtful; see the notes after them."], "notes_on_the_results": {"doubts": ["The clean slab may be a magnet, as its test with spin gave no usable energy."]}, "run_times": ["rev-vdW-DF2 single points on a crystal at several volumes in VASP, 3 runs (1 to 8 atoms): 347 to 525 s each on 16 vCPUs (AMD EPYC).", "RPBE single points on a crystal at several volumes in VASP, 3 runs (1 to 8 atoms): 27 to 93 s each on 16 vCPUs (AMD EPYC).", "BEEF-vdW single points on a crystal at several volumes in VASP, 3 runs (1 to 8 atoms): 399 to 598 s each on 16 vCPUs (AMD EPYC).", "r²SCAN+rVV10 single points on a crystal at several volumes in VASP, 3 runs (1 to 8 atoms): 118 to 354 s each on 16 vCPUs (AMD EPYC).", "a search with the learned potential PET-MAD, 5 runs (80 atoms): 66 to 114 s each on 16 vCPUs (AMD EPYC).", "rev-vdW-DF2 relaxation of a slab in VASP, with the learned potential PET-MAD choosing the steps, 6 runs (80 atoms): 736 to 1,248 s each on 16 vCPUs (AMD EPYC, Intel Xeon).", "rev-vdW-DF2 single point on a slab in VASP, with Bader's charges by critic2, 5 runs (80 atoms): 546 to 1,024 s each on 16 vCPUs (AMD EPYC, Intel Xeon).", "RPBE, BEEF-vdW and r²SCAN+rVV10 single points on a slab in VASP, 5 runs (80 atoms): 2,099 to 4,376 s each on 16 vCPUs (AMD EPYC, Intel Xeon).", "rev-vdW-DF2 test for spin in VASP, 5 runs (80 atoms): 2,569 to 7,952 s each on 16 vCPUs (AMD EPYC)."]}